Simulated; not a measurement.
{"material": "GaN with Ca on 4.17% of the cation sites and Hf on 4.17% of the cation sites, stress-free", "series": ["Wurtzites with 2 Ca on cation sites and 2 Hf on cation sites, in a cell of 48 formula units, stress-free: the host changes", "GaN with 2 X on cation sites and 2 Hf on cation sites, in a cell of 48 formula units, stress-free: the element X changes", "GaN with 2 Ca on cation sites and 2 X on cation sites, in a cell of 48 formula units, stress-free: the element X changes", "GaN with n Ca on cation sites and n Hf on cation sites, in a cell of 48 formula units, stress-free: the number n changes"], "method": "Plane-wave PAW DFT in our DFT code, with static nuclei, in a neutral periodic cell of 48 formula units, Ga44Ca2Hf2N48. Structures were searched with the learned potential PET-MAD, which also proposed the steps, and relaxed on r²SCAN+rVV10's forces at the k-point (¼, ¼, ¼). Values in r²SCAN, PBEsol and LDA are each relaxed again in that functional, on its own lattice, and HSE06's are single points on the r²SCAN+rVV10 structures. Energies, gaps and charges are taken on four k-points that include Γ, after a search for lower electronic states, which also tries spin in the main method, and in the others if the gap is narrow. A gap is between the last filled and the first empty level there, a defect's included. The smooth cutoff is centred at 570 eV, or 510 eV in HSE06. The cell's size and c/a are free, and it keeps its hexagonal shape. The cations are in one fixed quasi-random arrangement. Coordinations are Hoppe's effective ones, with their weighted bond lengths. The dopants' and vacancies' sites aren't searched again in the reversed state, so it can differ in energy. Uniform reversal is a climbing elastic band on which the columns of atoms along c are held in step. The atoms are otherwise free. A barrier is its top over the starting state. That top wasn't tested for a second unstable direction, so a lower way may lie beside it. The polarisation is half the charge that a reversal moves along c, by Berry phases. Those phases, and the images' and the reversed state's energies, are at (¼, ¼, ¼). The steepest slope is the field along c at which the band's own path would run downhill throughout. Nothing is relaxed in a field, so it only estimates the intrinsic coercive field. Real films switch by nuclei and moving walls, at lower fields. The free path holds no atoms, and its barrier depends on the cell's size. It was searched with PET-MAD, on which its way between the saddles rests. The other methods have only the saddle that is highest in the main one.", "known_errors": ["The checks against measurements give mean differences, for r²SCAN+rVV10 unless another method is named. Our marks were set beforehand. A value's is in brackets, and changes between compositions or stresses have to be within 50% of their size, with 80% going the right way.", "The polarisation, against the remanent one of AlScN, AlBN, AlYN, AlGdN, GaScN and ZnMgO films: 7% off on 15 values (mark 10%); the changes are 37% off; 6 of 6 go the right way. This met our marks.", "The steepest slope of a uniform reversal's energy against its polarisation, in stress-free cells, against alloy films' coercive fields: 4.0 times as large on 9 values (mark 50%). This missed our marks. In clamped AlScN it's 6 times. Films switch by nuclei and moving walls.", "That slope's relative changes, against those of coercive fields: the changes are 39% off; 12 of 14 go the right way. This met our marks.", "Barriers have no measured values. Other dopants weren't checked, nor the effects of vacancies.", "VASP's r²SCAN+rVV10 differs by 1% on 6 barriers (of 228 meV per formula unit on average).", "In undoped crystals, on 24 barriers (of 409 meV per formula unit on average), the differences from the RPA are 3% for r²SCAN+rVV10, 4% for r²SCAN, 8% for PBEsol, 4% for LDA and 2% for HSE06.", "The free path is searched twice, the second time harder, and the lower sound one is kept. ", "Our DFT code warns that the Berry phases' mesh is coarse, but 2×2×4 k-points changed 7 polarisations by 0.2% at most.", "Another quasi-random arrangement of the dopants changed 12 uniform barriers by 4% on average, and 19 meV per formula unit at most."], "starting_state": {"r²SCAN+rVV10": {"a_A": 3.218, "c_A": 5.204, "c_over_a": 1.617, "mean_u": 0.3786, "least_and_most_buckling_of_a_column_A": [0.48, 0.68], "volume_per_cation_site_A3": 23.34, "by_element": {"Ga": {"coordination": 4.0, "bond_A": 1.95, "bader_charge_e": 1.66}, "Ca": {"coordination": 4.0, "bond_A": 2.243, "bader_charge_e": 1.45}, "Hf": {"coordination": 4.0, "bond_A": 2.039, "bader_charge_e": 2.35}, "N": {"coordination": 3.9, "bond_A": 1.956, "bader_charge_e": -1.68}}}, "gap_eV": {"r²SCAN+rVV10": 2.25, "HSE06": 3.16}}, "uniform_reversal": {"by the layered hexagonal structure": {"motion": "Each buckled layer flattens, and buckles the other way.", "barrier_meV_per_formula_unit": {"r²SCAN+rVV10": 411.9, "r²SCAN": 419.1, "PBEsol": 389.7, "LDA": 403.5, "HSE06": 414.9}, "polarisation_uC_per_cm2": {"r²SCAN+rVV10": 129.4, "r²SCAN": 128.8, "PBEsol": 129.1, "LDA": 131.8}, "steepest_slope_as_a_field_there_and_back_MV_per_cm": {"r²SCAN+rVV10": [35.9, 34.9], "r²SCAN": [35.5, 34.4], "PBEsol": [34.5, 33.5], "LDA": [35.8, 34.8]}, "reversed_state's_energy_meV_per_formula_unit": {"r²SCAN+rVV10": 3.7, "r²SCAN": 3.5, "PBEsol": 3.4, "LDA": 3.6}, "r²SCAN+rVV10": {"anions'_mean_travel_against_the_cations_A": 1.264, "effective_charge_of_an_anion_over_that_travel_e": -2.98, "images": {"charge_switched_uC_per_cm2": [0.0, 6.5, 17.1, 34.3, 60.2, 92.8, 129.3, 165.7, 198.1, 224.1, 241.6, 252.2, 258.8], "energy_meV_per_formula_unit": [0.0, 19.4, 74.4, 159.7, 269.0, 370.3, 412.3, 370.7, 270.0, 160.4, 75.5, 22.2, 3.7], "largest_force_left_eV_per_A": 0.08}}, "top": {"r²SCAN+rVV10": {"a_A": 3.35, "c_A": 4.684, "c_over_a": 1.398, "mean_u": 0.4999, "least_and_most_buckling_of_a_column_A": [0.0, 0.0], "volume_per_cation_site_A3": 22.77, "by_element": {"Ga": {"coordination": 3.6, "bond_A": 1.952, "bader_charge_e": 1.69}, "Ca": {"coordination": 4.6, "bond_A": 2.248, "bader_charge_e": 1.42}, "Hf": {"coordination": 4.6, "bond_A": 2.089, "bader_charge_e": 2.38}, "N": {"coordination": 3.6, "bond_A": 1.962, "bader_charge_e": -1.71}}}, "gap_eV": {"r²SCAN+rVV10": 1.8, "HSE06": 2.61}}}}, "lowest_free_path_found": {"search": "PET-MAD relaxed 10 paths, towards 1 reversed state. The one that was kept, by its r²SCAN+rVV10 top, began as the route by the layered hexagonal structure, taken by single columns. It has 19 high summits in PET-MAD, of which r²SCAN+rVV10 refined 1.", "barrier_meV_per_formula_unit": {"r²SCAN+rVV10": 107.8, "r²SCAN": 102.0, "PBEsol": 101.3, "LDA": 108.2, "HSE06": 98.9}, "r²SCAN+rVV10": {"barrier_eV_per_cell": 5.17, "barrier_over_the_lowest_uniform_one": 0.26, "columns_at_the_top": {"under a fifth of the way": 7, "on their way": 1, "over four fifths of the way": 16}}, "top": {"r²SCAN+rVV10": {"a_A": 3.233, "c_A": 5.276, "c_over_a": 1.632, "mean_u": 0.5442, "least_and_most_buckling_of_a_column_A": [-0.68, 0.73], "volume_per_cation_site_A3": 23.88, "by_element": {"Ga": {"coordination": 3.9, "bond_A": 1.945, "bader_charge_e": 1.66}, "Ca": {"coordination": 4.0, "bond_A": 2.261, "bader_charge_e": 1.45}, "Hf": {"coordination": 4.0, "bond_A": 2.042, "bader_charge_e": 2.35}, "N": {"coordination": 3.8, "bond_A": 1.951, "bader_charge_e": -1.68}}}, "gap_eV": {"r²SCAN+rVV10": 1.96, "HSE06": 2.88}}}, "changes": {"from": "GaN, stress-free", "the barrier to uniform reversal by the layered hexagonal structure, in meV per formula unit": {"r²SCAN+rVV10": -78.3, "r²SCAN": -76.3, "PBEsol": -78.4, "LDA": -83.5, "HSE06": -74.8, "methods_agree_on_the_sign": "yes"}, "the barrier on the lowest free path found, in meV per formula unit": {"r²SCAN+rVV10": -18.4, "r²SCAN": -18.0, "PBEsol": -17.2, "LDA": -18.4, "HSE06": -17.5, "methods_agree_on_the_sign": "yes"}, "the polarisation that reverses by the layered hexagonal structure, in μC/cm²": {"r²SCAN+rVV10": -4.8, "r²SCAN": -4.7, "PBEsol": -4.6, "LDA": -4.8, "methods_agree_on_the_sign": "yes"}}, "r²SCAN+rVV10_structure_at_the_top_by_the_layered_hexagonal_structure": {"cell_A": [[10.051, 0.0, 0.0], [0.0, 11.606, 0.0], [0.0, 0.0, 9.367]], "fractional_positions": {"Ga": "0.0024 0.0008 0.9717; 0.1682 0.2489 0.9710; 0.0007 0.1676 0.2160; 0.1640 0.4169 0.2103; 0.9948 0.0012 0.4674; 0.1602 0.2540 0.4681; 0.0000 0.1678 0.7236; 0.1612 0.4164 0.7271; 0.9984 0.5001 0.9718; 0.1641 0.7528 0.9695; 0.0027 0.6660 0.2168; 0.1650 0.9169 0.2248; 0.9915 0.4988 0.4671; 0.1589 0.7489 0.4688; 0.0008 0.6642 0.7222; 0.1628 0.9168 0.7139; 0.3319 0.9996 0.9703; 0.4990 0.2446 0.9638; 0.3330 0.1693 0.2245; 0.5015 0.4117 0.2148; 0.5050 0.2507 0.4768; 0.3300 0.1623 0.7153; 0.3332 0.5009 0.9649; 0.4994 0.7531 0.9616; 0.3299 0.6692 0.2107; 0.4981 0.9193 0.2249; 0.5043 0.7497 0.4784; 0.3277 0.6718 0.7261; 0.5014 0.9183 0.7151; 0.6663 0.9978 0.9719; 0.8328 0.2476 0.9717; 0.6656 0.1651 0.2168; 0.8331 0.4117 0.2158; 0.6731 0.9986 0.4682; 0.8327 0.2473 0.4681; 0.6703 0.1586 0.7233; 0.8399 0.4142 0.7244; 0.6696 0.4999 0.9572; 0.8371 0.7529 0.9642; 0.8367 0.9203 0.2161; 0.6734 0.4986 0.4843; 0.8371 0.7530 0.4752; 0.6732 0.6723 0.7213; 0.8374 0.9192 0.7233", "Ca": "0.3323 0.0019 0.4692; 0.5029 0.4129 0.7278", "Hf": "0.3295 0.5019 0.4692; 0.6676 0.6661 0.2188", "N": "0.0007 0.0037 0.2143; 0.1647 0.2515 0.2144; 0.9993 0.1659 0.4727; 0.1522 0.4172 0.4632; 0.0004 0.0022 0.7248; 0.1662 0.2517 0.7244; 0.9999 0.1678 0.9666; 0.1681 0.4182 0.9745; 0.9972 0.5005 0.2123; 0.1653 0.7488 0.2154; 0.9965 0.6620 0.4726; 0.1442 0.9075 0.4640; 0.0001 0.4989 0.7265; 0.1630 0.7522 0.7228; 0.9992 0.6666 0.9661; 0.1655 0.9163 0.9748; 0.3326 0.0014 0.2113; 0.5005 0.2479 0.2166; 0.3312 0.1917 0.4680; 0.5098 0.4176 0.4650; 0.3294 0.9958 0.7284; 0.5020 0.2258 0.7236; 0.3317 0.1661 0.9720; 0.4992 0.4173 0.9774; 0.3332 0.5011 0.2276; 0.4924 0.7534 0.2173; 0.3325 0.6775 0.4676; 0.5211 0.9082 0.4746; 0.3138 0.5099 0.7074; 0.5014 0.7473 0.7221; 0.3331 0.6670 0.9694; 0.4997 0.9164 0.9651; 0.6667 0.9979 0.2138; 0.8342 0.2470 0.2208; 0.6679 0.1635 0.4651; 0.8325 0.4130 0.4668; 0.6716 0.9953 0.7263; 0.8318 0.2491 0.7189; 0.6682 0.1648 0.9749; 0.8334 0.4139 0.9731; 0.6678 0.4927 0.2167; 0.8428 0.7542 0.2210; 0.6706 0.6645 0.4623; 0.8346 0.9169 0.4661; 0.6899 0.5121 0.7249; 0.8374 0.7541 0.7182; 0.6686 0.6690 0.9772; 0.8353 0.9167 0.9732"}}, "run_times": ["one route's r²SCAN+rVV10 relaxations and elastic bands in our DFT code, with starts and steps from PET-MAD (96 atoms): 1,191 s on 8 vCPUs (Intel Xeon).", "a search for paths with PET-MAD, and its r²SCAN+rVV10 saddles in our DFT code, 2 runs (96 atoms): 7,545 to 12,351 s each on 8 vCPUs (Intel Xeon).", "r²SCAN+rVV10 single points in our DFT code, with a search for lower electronic states and Bader charges (96 atoms): 1,937 s on 8 vCPUs (Intel Xeon).", "the phases, bands and saddle relaxed again in r²SCAN, in our DFT code, with steps from PET-MAD (96 atoms): 888 s on 8 vCPUs (Intel Xeon).", "r²SCAN single points in our DFT code, with a search for lower electronic states (96 atoms): 603 s on 8 vCPUs (Intel Xeon).", "the phases, bands and saddle relaxed again in PBEsol, in our DFT code, with steps from PET-MAD (96 atoms): 742 s on 8 vCPUs (Intel Xeon).", "PBEsol single points in our DFT code, with a search for lower electronic states (96 atoms): 152 s on 8 vCPUs (AMD EPYC).", "the phases, bands and saddle relaxed again in LDA, in our DFT code, with steps from PET-MAD (96 atoms): 859 s on 8 vCPUs (Intel Xeon).", "LDA single points in our DFT code, with a search for lower electronic states (96 atoms): 317 s on 8 vCPUs (Intel Xeon).", "HSE06 single points in our DFT code, with a search for lower electronic states (96 atoms): 3,001 s on 16 vCPUs (Intel Xeon).", "r²SCAN+rVV10 single points in our DFT code, with a search for lower electronic states and Berry phases (96 atoms): 499 s on 8 vCPUs (AMD EPYC).", "r²SCAN single points in our DFT code, with a search for lower electronic states and Berry phases (96 atoms): 997 s on 8 vCPUs (AMD EPYC 9755).", "PBEsol single points in our DFT code, with a search for lower electronic states and Berry phases (96 atoms): 259 s on 8 vCPUs (Intel Xeon).", "LDA single points in our DFT code, with a search for lower electronic states and Berry phases (96 atoms): 154 s on 8 vCPUs (Intel Xeon)."]}